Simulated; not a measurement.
{"material": "amorphous SiO₂/largely crystalline HfO₂ with an oxide layer of 75% Ge and 25% Ti", "family": "dipole layers between amorphous silica and largely crystalline hafnia", "design": {"dopant": "Ge", "codopant": "Ti", "share": 25}, "added_cations_1e14_per_cm2": {"Ge": 5.44, "Ti": 1.81}, "method": "Learned potentials made this structure. NEP89 quenched the two films, and PET-MAD relaxed them, and then, with every mass set to 25 u, melted the middle of the stack at 5000 K, held it at 3200 K for 4.5 ps, cooled it to 1400 K in 9 ps and then to 100 K, and relaxed it. r²SCAN at 500 eV (PAW, Γ point, dipole correction) then relaxed it for up to 12 steps, towards 0.12 eV/Å. Atoms tagged 0 stayed where the potentials put them, and those tagged 2 moved as one body. The undoped stacks' and crystalline oxides' values were calculated beforehand in the DFT code, with the same PAW files. A threshold shift is the vacuum step of a blank, which is the same stack with a layer of HfO₂, less this stack's.", "check_against_measurements": "This method missed its check: for six elements, differences between mean shifts were 0.32 V off, where 0.25 was allowed and predicting no change gives 0.44. That supports a large change's direction, and not its size. The other quantities are unchecked. No measured shift was compared for Ge. Measured with Ti alone, in other stacks: about +0.25 V for 1 nm of its oxide (Maeng et al., Applied Physics Letters 96, 082905, 2010).", "limits": "There is no silicon channel, gate metal or fixed charge, and the layer was put at the interface by hand. The potentials have no explicit long-range electrostatics. PET-MAD's energies favour large dipoles more than r²SCAN's do, so it probably exaggerates differences between layers. The slab's free faces can set its gap. The melt's height is fixed by an assumed volume for each oxide, which the added thickness mostly repeats.", "note": "This is one small glass. Its step scatters from glass to glass by 0.6 to 1.2 V, depending on the layer, so only the mean of many is a prediction. A state's shares are as the DFT code divides it among the atoms, and another division would give other shares.", "zero_of_the_shifts": "The blank only adds HfO₂ to HfO₂, which should shift nothing, yet its vacuum step lies 0.26 ± 0.05 V from that of the stack with no layer, for an unknown cause. So the zero of these shifts is unsure by about that much, and those from the blank were mostly more negative than the measured ones. This layer's mean shift is negative from the blank and positive from the stack with no layer, so the calculation doesn't show which way it moves a threshold.", "threshold_shift_of_all_cells_V": {"mean": -0.03, "standard_error": 0.064, "cells": 124, "mean_from_the_stack_with_no_layer": 0.237}, "r2SCAN": {"vacuum_step_hafnia_less_silica_eV": -1.534, "slab_gap_eV": 3.625, "highest_filled_state_shares": {"O": 0.96, "Si": 0.0, "Hf": 0.03, "Ge": 0.01, "Ti": 0.0}, "lowest_empty_state_shares": {"O": 0.47, "Si": 0.0, "Hf": 0.33, "Ge": 0.19, "Ti": 0.01}, "threshold_shift_V": 0.558, "largest_force_left_eV_per_angstrom": 0.096, "dopants": {"Ge": {"effective_coordination_number": 4.03, "oxygen_bond_angstrom": 1.768, "share_of_its_oxygens_on_Si": 0.26, "share_of_its_oxygens_on_Hf": 0.7}, "Ti": {"effective_coordination_number": 4.18, "oxygen_bond_angstrom": 1.842, "share_of_its_oxygens_on_Si": 0.56, "share_of_its_oxygens_on_Hf": 0.44}}, "Si_O_Si_bridges": 41, "oxygens_on_one_Si": 14, "O_O_bonds": 0}, "structure_from_the_learned_potentials": {"cell_angstrom": [10.5, 10.5, 29.0], "elements": "O O O O O O Si O Si Si Si O O O O O Si Si Si O O O O O O Si Si Si O O O Si O O O O Si O O O O Si O O O O Si Si O O Si Si O O Si O O O O O Si Si Si Si O O O Si O O O Si O O Hf O O Hf O Hf O O O Hf O Hf O O O O Hf O Hf Hf Hf Hf O O O O O O Hf O O O Hf O Hf O O O O Hf O O Hf Hf O O O Hf O O Hf O Hf O O O Hf Hf O O O Hf Hf O O O O Hf O O Ge Ti O O O O O Ge O O Ge Ge O O O O Ge O O O O O Ti Ge", "tags": "101110011011010001010010011000100001011110010000100011110011111001010101211122122221221112212111211211222111121122221212211221122111221221112221111111111111111111111111", "positions_angstrom": [[8.283, 2.643, 9.737], [5.072, 6.774, 6.347], [5.608, 5.905, 9.73], [7.744, 4.492, 11.388], [10.253, 8.735, 14.147], [7.881, 7.636, 6.01], [1.552, 8.604, 6.352], [1.346, 6.023, 12.421], [4.08, 5.434, 9.697], [4.148, 9.952, 6.185], [7.813, 0.161, 11.396], [3.309, 6.526, 10.684], [2.979, 3.093, 6.254], [3.965, 1.828, 12.093], [3.766, 5.393, 8.077], [9.77, 1.144, 8.441], [4.413, 2.364, 6.486], [4.262, 9.634, 16.83], [8.202, 1.289, 8.845], [3.886, 3.977, 10.378], [1.189, 4.68, 7.836], [5.832, 3.13, 6.178], [1.044, 8.279, 11.7], [2.469, 7.542, 7.217], [9.342, 5.638, 5.288], [1.776, 6.838, 11.086], [4.924, 9.809, 11.06], [9.357, 4.074, 5.735], [6.7, 7.83, 8.201], [0.802, 9.751, 7.216], [1.109, 6.663, 9.646], [0.252, 5.694, 8.697], [4.373, 0.968, 5.637], [9.897, 6.681, 7.696], [2.63, 5.498, 5.754], [7.728, 7.068, 10.37], [3.447, 0.871, 8.639], [7.959, 1.657, 11.986], [0.479, 9.692, 9.65], [7.105, 3.176, 14.019], [9.927, 3.336, 12.08], [7.42, 2.819, 6.457], [1.883, 1.278, 8.455], [4.934, 4.163, 12.789], [0.444, 3.66, 5.647], [4.423, 2.023, 8.074], [1.805, 4.212, 6.379], [0.62, 0.262, 8.455], [1.812, 3.324, 15.05], [3.784, 10.035, 7.777], [9.432, 7.019, 6.156], [6.34, 7.835, 6.624], [5.314, 8.443, 10.3], [9.634, 5.181, 9.782], [6.314, 7.344, 9.672], [3.457, 5.524, 17.015], [8.34, 2.939, 5.049], [7.462, 1.465, 7.391], [6.332, 10.17, 11.838], [4.116, 0.353, 10.051], [3.754, 3.437, 11.926], [8.577, 5.794, 10.891], [5.615, 3.782, 14.22], [3.541, 6.37, 6.802], [8.438, 3.956, 7.133], [7.649, 0.094, 9.749], [2.795, 9.296, 5.479], [8.519, 3.044, 11.315], [5.598, 9.187, 6.059], [9.237, 9.85, 11.674], [0.24, 7.899, 5.613], [0.313, 9.729, 11.239], [7.697, 3.145, 21.932], [1.522, 7.163, 18.828], [0.46, 3.277, 20.044], [8.147, 9.912, 17.566], [7.696, 10.146, 21.933], [3.858, 1.391, 22.43], [2.003, 3.218, 18.724], [1.193, 6.64, 23.525], [7.741, 1.393, 23.89], [10.225, 6.642, 22.131], [10.224, 3.142, 22.133], [5.435, 3.228, 19.873], [2.488, 4.891, 23.901], [1.193, 3.14, 23.525], [1.208, 1.306, 20.335], [8.439, 0.556, 14.643], [6.25, 6.112, 17.756], [7.74, 4.892, 23.888], [6.448, 3.14, 23.52], [7.292, 2.676, 19.204], [9.11, 4.891, 22.417], [9.763, 6.235, 16.412], [0.671, 4.061, 13.482], [8.505, 1.327, 18.115], [0.047, 1.391, 23.946], [8.973, 6.603, 18.441], [8.377, 7.846, 15.94], [5.301, 1.39, 23.951], [10.11, 0.979, 16.846], [9.83, 3.063, 14.973], [1.194, 10.14, 23.526], [0.046, 4.892, 23.947], [2.447, 6.644, 21.944], [6.719, 7.997, 19.551], [2.768, 5.428, 18.882], [10.022, 8.599, 20.313], [7.201, 8.134, 17.572], [10.223, 10.14, 22.134], [4.28, 0.234, 15.666], [4.079, 10.377, 18.248], [4.971, 10.14, 22.138], [6.447, 6.639, 23.519], [2.488, 1.394, 23.902], [5.3, 8.389, 23.95], [8.048, 4.525, 18.555], [9.111, 1.391, 22.418], [0.177, 8.309, 16.814], [2.446, 3.145, 21.942], [7.698, 6.644, 21.932], [10.34, 6.623, 19.89], [9.282, 4.793, 20.276], [2.488, 8.393, 23.899], [3.86, 8.39, 22.428], [3.957, 4.598, 20.296], [0.675, 2.975, 16.663], [5.3, 4.89, 23.95], [7.74, 8.392, 23.887], [1.188, 5.126, 20.21], [2.745, 1.189, 18.888], [9.394, 9.7, 15.739], [0.046, 8.389, 23.947], [4.971, 3.14, 22.138], [4.061, 6.988, 19.42], [6.448, 10.139, 23.52], [9.111, 8.39, 22.417], [8.387, 4.888, 16.645], [9.289, 0.916, 20.079], [2.279, 1.591, 16.917], [4.972, 6.64, 22.136], [3.858, 4.89, 22.429], [2.446, 10.147, 21.943], [9.749, 3.089, 18.402], [0.167, 10.29, 20.214], [3.214, 1.685, 15.303], [2.936, 8.654, 16.681], [2.232, 0.793, 14.074], [2.249, 3.636, 12.409], [1.392, 9.938, 18.852], [5.564, 8.71, 16.75], [8.226, 2.262, 15.014], [1.237, 0.467, 11.694], [4.611, 2.773, 14.97], [5.725, 6.594, 19.602], [2.807, 0.553, 12.474], [0.652, 4.998, 17.173], [10.487, 5.849, 14.516], [3.776, 9.603, 12.209], [6.529, 5.069, 20.014], [5.1, 5.039, 16.841], [9.232, 6.542, 12.181], [5.136, 3.64, 17.934], [5.691, 5.086, 15.212], [4.156, 1.686, 20.222], [7.585, 2.279, 16.639], [10.483, 7.216, 13.238], [1.601, 8.543, 17.739]]}, "structure_after_r2SCAN": {"cell_angstrom": [10.5, 10.5, 29.0], "elements": "O O O O O O Si O Si Si Si O O O O O Si Si Si O O O O O O Si Si Si O O O Si O O O O Si O O O O Si O O O O Si Si O O Si Si O O Si O O O O O Si Si Si Si O O O Si O O O Si O O Hf O O Hf O Hf O O O Hf O Hf O O O O Hf O Hf Hf Hf Hf O O O O O O Hf O O O Hf O Hf O O O O Hf O O Hf Hf O O O Hf O O Hf O Hf O O O Hf Hf O O O Hf Hf O O O O Hf O O Ge Ti O O O O O Ge O O Ge Ge O O O O Ge O O O O O Ti Ge", "tags": "101110011011010001010010011000100001011110010000100011110011111001010101211122122221221112212111211211222111121122221212211221122111221221112221111111111111111111111111", "positions_angstrom": [[8.284, 2.633, 9.751], [5.072, 6.774, 6.347], [5.603, 5.881, 9.727], [7.753, 4.462, 11.415], [10.24, 8.625, 14.226], [7.881, 7.636, 6.01], [1.552, 8.604, 6.352], [1.344, 5.996, 12.432], [4.066, 5.428, 9.712], [4.148, 9.952, 6.185], [7.814, 0.126, 11.387], [3.301, 6.534, 10.686], [2.979, 3.093, 6.254], [3.918, 1.795, 12.082], [3.766, 5.393, 8.077], [9.77, 1.144, 8.441], [4.413, 2.364, 6.486], [4.213, 9.491, 17.064], [8.202, 1.289, 8.845], [3.849, 3.99, 10.44], [1.189, 4.68, 7.836], [5.832, 3.13, 6.178], [1.024, 8.255, 11.719], [2.469, 7.542, 7.217], [9.342, 5.638, 5.288], [1.765, 6.828, 11.102], [4.924, 9.786, 11.037], [9.357, 4.074, 5.735], [6.7, 7.83, 8.201], [0.802, 9.751, 7.216], [1.102, 6.658, 9.656], [0.252, 5.694, 8.697], [4.373, 0.968, 5.637], [9.897, 6.681, 7.696], [2.63, 5.498, 5.754], [7.729, 7.031, 10.37], [3.447, 0.871, 8.639], [7.98, 1.615, 11.988], [0.523, 9.723, 9.682], [7.051, 3.027, 14.062], [9.926, 3.302, 12.118], [7.42, 2.819, 6.457], [1.883, 1.278, 8.455], [4.913, 4.092, 12.869], [0.444, 3.66, 5.647], [4.423, 2.023, 8.074], [1.805, 4.212, 6.379], [0.62, 0.262, 8.455], [1.737, 3.139, 15.157], [3.784, 10.035, 7.777], [9.432, 7.019, 6.156], [6.34, 7.835, 6.624], [5.316, 8.418, 10.287], [9.638, 5.168, 9.789], [6.318, 7.319, 9.669], [3.377, 5.463, 17.068], [8.34, 2.939, 5.049], [7.462, 1.465, 7.391], [6.326, 10.152, 11.822], [4.125, 0.34, 10.039], [3.723, 3.411, 11.983], [8.58, 5.764, 10.904], [5.569, 3.639, 14.292], [3.541, 6.37, 6.802], [8.438, 3.956, 7.133], [7.663, 0.08, 9.74], [2.795, 9.296, 5.479], [8.525, 3.013, 11.335], [5.598, 9.187, 6.059], [9.228, 9.804, 11.672], [0.24, 7.899, 5.613], [0.31, 9.706, 11.266], [7.496, 3.051, 22.064], [1.425, 7.044, 18.953], [0.33, 3.176, 20.178], [8.108, 9.784, 17.678], [7.495, 10.052, 22.065], [3.657, 1.297, 22.561], [1.864, 3.077, 18.837], [0.992, 6.546, 23.656], [7.539, 1.299, 24.022], [10.024, 6.548, 22.263], [10.023, 3.048, 22.265], [5.295, 3.133, 20.02], [2.286, 4.797, 24.033], [0.992, 3.046, 23.657], [1.048, 1.199, 20.466], [8.418, 0.414, 14.714], [6.207, 5.928, 17.862], [7.539, 4.798, 24.02], [6.246, 3.046, 23.651], [7.139, 2.603, 19.246], [8.909, 4.797, 22.549], [9.739, 6.099, 16.486], [0.636, 3.94, 13.59], [8.39, 1.236, 18.192], [-0.154, 1.296, 24.077], [8.932, 6.515, 18.531], [8.337, 7.713, 16.036], [5.099, 1.296, 24.082], [10.026, 0.888, 16.961], [9.762, 2.937, 15.044], [0.992, 10.046, 23.657], [-0.155, 4.798, 24.079], [2.245, 6.55, 22.075], [6.666, 7.842, 19.668], [2.651, 5.264, 18.933], [9.903, 8.495, 20.447], [7.207, 8.002, 17.708], [10.022, 10.046, 22.266], [4.294, 0.127, 15.929], [3.967, 10.208, 18.488], [4.77, 10.046, 22.27], [6.246, 6.545, 23.65], [2.286, 1.3, 24.034], [5.099, 8.295, 24.082], [7.955, 4.44, 18.678], [8.909, 1.297, 22.549], [0.144, 8.19, 16.894], [2.244, 3.051, 22.074], [7.496, 6.55, 22.064], [10.247, 6.521, 20.034], [9.155, 4.709, 20.408], [2.287, 8.299, 24.031], [3.658, 8.296, 22.56], [3.792, 4.482, 20.422], [0.612, 2.82, 16.776], [5.099, 4.796, 24.082], [7.538, 8.298, 24.019], [1.078, 5.012, 20.295], [2.614, 1.054, 19.031], [9.347, 9.557, 15.827], [-0.155, 8.295, 24.079], [4.77, 3.046, 22.27], [3.961, 6.832, 19.472], [6.246, 10.045, 23.651], [8.91, 8.296, 22.549], [8.377, 4.763, 16.769], [9.114, 0.802, 20.186], [2.204, 1.433, 17.048], [4.77, 6.546, 22.268], [3.657, 4.796, 22.561], [2.244, 10.052, 22.075], [9.635, 2.987, 18.526], [0.006, 10.193, 20.338], [3.204, 1.511, 15.448], [2.878, 8.545, 16.833], [2.335, 0.598, 14.161], [2.239, 3.604, 12.528], [1.255, 9.821, 18.988], [5.514, 8.563, 16.988], [8.171, 2.12, 15.068], [1.209, 0.429, 11.81], [4.55, 2.606, 14.988], [5.624, 6.474, 19.671], [2.818, 0.5, 12.514], [0.628, 4.874, 17.265], [10.46, 5.73, 14.563], [3.774, 9.562, 12.181], [6.396, 4.95, 20.146], [4.999, 4.908, 16.945], [9.225, 6.507, 12.205], [4.88, 3.539, 18.089], [5.652, 4.896, 15.34], [4.001, 1.591, 20.372], [7.49, 2.128, 16.678], [10.486, 7.126, 13.289], [1.53, 8.43, 17.878]]}, "run_times": ["melt and quench of 2 cells with the learned potential PET-MAD, 64 runs (168 atoms): 2,478 to 6,967 s each on 4 vCPUs (AMD EPYC, Intel Xeon).", "r²SCAN relaxation, 127 runs (168 atoms): 91 to 1,007 s each on 16 vCPUs (AMD EPYC, Intel Xeon).", "HSE06 single point, 4 runs (168 atoms): 656 to 1,028 s each on 16 vCPUs (AMD EPYC, Intel Xeon)."]}